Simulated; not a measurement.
{"formula": "CrSbO4", "space_group": "P2_1/c", "property": "relaxed structure and formation energy", "method": {"name": "r²SCAN+U (U = 1 eV on Cr)", "program": "dft", "known_error": "On oxides and halides with a U in our tests, it missed measured formation enthalpies by 0.03 eV per atom and volumes by 1% on average. Its competing phases and elements may have used any of our builds. Put on one zero, their energies agreed within 0.13 meV per atom in nine of ten, but about one magnetic run in fifty ended in another state."}, "notes": ["A learned potential took the relaxation's first steps, and DFT finished it. No distortion of lower symmetry was looked for, except any that an order of spins or orbitals brings, so the crystal may be unstable against one.", "The values with spin–orbit coupling rest on a further run, with no atom moved and the spins started along c. All the others leave it out.", "The hull is built from a list of measured and predicted phases of these elements, in the same method. Most of those were relaxed by a learned potential and then loosely by DFT, which in a few left the potential's cell as it was.", "The energies of the metals with a U, and of O₂, F₂ and Cl₂, each have a shift that is fitted to measured formation enthalpies.", "A label such as O1 counts that element's sites, in the structure's order.", "The formation energy is relative to Cr's fitted energy, rhombohedral Sb and O₂'s fitted energy.", "Its gap is called direct or indirect in the zone of the magnetic cell, which is twice as large as the crystal's primitive cell and folds its bands.", "In our tests on oxides, the gap in r²SCAN with a U missed measured ones by 0.5 eV on average, and was about as often too wide as too narrow.", "r²SCAN+U can choose the wrong magnetic order, or give one to a crystal that really has none."], "values": {"formation_energy_eV_per_atom": -1.992, "energy_above_hull_meV_per_atom": 0, "band_gap_eV": 2.41, "gap_is_direct": false, "least_direct_gap_eV": 2.73, "density_g_per_cm3": 6.06, "volume_Å3_per_atom": 10.86, "magnetic_order": "antiferromagnetic", "kind_of_order_is_decided_in_this_method": true, "net_moment_μB_per_formula_unit": 0.0, "formation_energy_with_spin_orbit_eV_per_atom": -1.985, "band_gap_with_spin_orbit_eV": 2.41, "dimensions_of_bonding": 3, "is_polar": false, "nearest_neighbours_Å": {"Sb–O": 1.96, "Cr–O": 1.99}, "neighbours": {"Cr": "6 O (2 at 1.99, 2 at 2.00 and 2 at 2.01 Å) [CrO₆ octahedron, angles 79 to 101°]", "Sb": "6 O (2 at 1.96 and 4 at 1.99 Å) [SbO₆ octahedron, angles 80 to 100°]", "O1": "1 Sb at 1.96 Å and 2 Cr at 2.00 and 2.01 Å", "O2": "1 Cr at 1.99 Å and 2 Sb at 1.99 Å"}, "shortest_distances_of_other_pairs_Å": {"Cr–Sb": 3.06, "Cr–Cr": 3.61, "Sb–Sb": 3.61}, "lowest_mixture_of_other_formulas": [{"formula": "Sb2O5", "space_group": "C2/c", "share_of_atoms": 0.583, "formation_energy_eV_per_atom": -1.521}, {"formula": "Cr2O3", "space_group": "R-3c", "share_of_atoms": 0.417, "formation_energy_eV_per_atom": -2.375, "structure_is_from": "the Materials Project"}], "energy_above_that_mixture_meV_per_atom": -115}, "structure": {"cell": {"a": 5.512, "b": 4.615, "c": 5.563, "beta": 112.89}, "sites": [["Cr", "2a", 0, 0, 0], ["Sb", "2d", 0.5, 0, 0.5], ["O", "4e", 0.158, 0.1936, 0.3487], ["O", "4e", 0.3467, 0.6976, 0.6551]], "relaxed_in": "r²SCAN+U (U = 1 eV on Cr)", "before_relaxation": {"source": "a calculated one from the Alexandria database", "space_group": "P2_1/c", "cell": {"a": 5.599, "b": 4.681, "c": 5.645, "beta": 112.82}, "sites": [["Cr", "2a", 0, 0, 0], ["Sb", "2d", 0.5, 0, 0.5], ["O", "4e", 0.1588, 0.192, 0.349], ["O", "4e", 0.3466, 0.6981, 0.6561]]}}, "notes_on_the_results": {"notes": ["Through its 6 O, Cr shares edges with 2 Sb, and corners with 4 Cr (Cr–O–Cr 129°) and 4 Sb. Through its 6 O, Sb shares edges with 2 Cr, and corners with 4 Cr and 4 Sb (Sb–O–Sb 130°).", "Another structure of this formula, one built by analogy with a form of VSbO₄, in space group I4_1md, lies 5 meV per atom below the crystal, which counts as a tie, and has nearly the same volume.", "Occupations of the d shells' natural orbitals, out of 1 for each spin, with U = 1 eV on Cr: Cr, majority 0.98 × 3, 0.30, 0.28 and minority 0.24, 0.22, 0.10, 0.09, 0.05."]}, "run_times": {"relaxation_and_ground_state": ["The learned potential PET-OMat, first guess at the structure, which DFT may not use (12 atoms): 15 s on 4 vCPUs (AMD EPYC).", "r²SCAN+U single point, 10 runs: from 7 s (12 atoms, 64 k-points, light settings) to 16 s (24 atoms, 32 k-points, spin-polarised, light settings) on 4 vCPUs, summing to 2.1 min.", "r²SCAN+U single point, 5 runs (spin-polarised): from 6 s (24 atoms, 32 k-points, light settings) to 17 s (24 atoms, 144 k-points) on 16 vCPUs (AMD EPYC), summing to 54 s.", "r²SCAN+U relaxation (12 atoms, 64 k-points, spin-polarised, 5 steps): 11 s on 16 vCPUs (AMD EPYC).", "r²SCAN+U single point with band energies, 3 runs (24 atoms, spin-polarised): from 12 s (24 k-points, bands at 14 k-points) to 32 s (144 k-points, bands at 102 k-points) on 16 vCPUs (AMD EPYC), summing to 65 s.", "r²SCAN+U+SOC single point with band energies (24 atoms, 24 k-points, bands at 14 k-points): 25 s on 16 vCPUs (AMD EPYC).", "Together these used 51 vCPU-minutes."]}}